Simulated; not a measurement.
{"formula": "Ta2NbTe2S4", "space_group": "P3m1", "property": "band gap", "method": {"name": "HSE06, without phonons or spin–orbit coupling", "program": "dft", "known_error": "In our tests HSE06 left no gap in two magnets that are measured to have one of about 1 eV or more."}, "notes": ["The calculation keeps the crystal's symmetry, so it could miss a gap that needs orbitals or charges to order, or atoms to pair.", "Spin–orbit coupling, which is left out, can open a gap in a partly filled 4d or 5d shell.", "An atomic sphere holds only a third to three quarters of a 4d or 5d ion's spin.", "The remaining notes are on the crystal's structure and ground state.", "The magnetic orders were compared without spin–orbit coupling, which is strong on Ta, and can change which is lowest.", "r²SCAN+rVV10 can give a metal moments that are too large, or that the real one lacks, and can choose the wrong order."], "caution": "The crystal's structure or ground state is in some doubt; see the notes after the results.", "values": {"band_gap_eV": 0.0, "sizes_of_the_largest_moments_within_atomic_spheres_μB": {"Nb": 0.44, "Ta": 0.34, "Te": 0.12}}, "structure": {"cell": {"a": 3.387, "c": 20.253}, "sites": [["Ta", "1a", 0, 0, 0], ["Ta", "1b", "1/3", "2/3", 0.3017], ["Nb", "1a", 0, 0, 0.6373], ["Te", "1b", "1/3", "2/3", 0.5389], ["Te", "1b", "1/3", "2/3", 0.7355], ["S", "1a", 0, 0, 0.2261], ["S", "1a", 0, 0, 0.3779], ["S", "1b", "1/3", "2/3", 0.0757], ["S", "1b", "1/3", "2/3", 0.9239]], "relaxed_in": "r²SCAN+rVV10", "starting_structure": "a calculated one from the Alexandria database"}, "ground_state": {"method": "r²SCAN+rVV10", "program": "dft", "energy_above_hull_meV_per_atom": 119, "band_gap_eV": 0.0, "band_gap_with_spin_orbit_eV": 0.0, "magnetic_order": "ferrimagnetic", "kind_of_order_is_decided_in_this_method": false}, "notes_on_the_results": {"notes": ["Neither spin has a gap at the Fermi level in HSE06.", "The remaining notes are on the crystal's structure and ground state.", "The magnetic order is undecided, since the lowest states are too close to rank with confidence."]}, "run_times": {"this_property": ["HSE06 single point with band energies (9 atoms, 144 k-points, bands at 9 k-points, spin-polarised): 2.1 min on 16 vCPUs (AMD EPYC).", "PBEsol+U single point, 6 runs (9 atoms, 25 k-points, spin-polarised): 5 to 25 s each on 4 vCPUs (AMD EPYC), summing to 75 s.", "PBEsol+U search for the lowest filling of the orbitals (9 atoms, 25 k-points, spin-polarised, light settings): 31 s on 4 vCPUs (AMD EPYC).", "HSE06 single point with band energies (9 atoms, 144 k-points, bands at 9 k-points, spin-polarised): 9.2 min on 32 vCPUs (Intel Xeon).", "Together these used 5.6 vCPU-hours."]}}